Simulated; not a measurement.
{"formula": "CuNiF4", "space_group": "Pc", "property": "band gap and magnetic moments under pressure", "method": {"name": "r²SCAN+U (U = 2.4 eV on Ni), from cells of slightly less and more volume with the shape and atoms relaxed, at 0 K", "program": "dft", "known_error": "In our tests of r²SCAN on nine mostly stiff crystals without moments, the gap's dE/d ln V was on average 1.0 eV from the measured one and its dE/dP 7 meV per GPa, though a soft crystal's error per GPa can be many times that, and those tests say nothing of a magnet's slopes."}, "notes": ["The remaining notes are on the crystal's structure and ground state.", "r²SCAN+U can choose the wrong magnetic order, or give one to a crystal that really has none."], "caution": "The crystal's structure or ground state is in some doubt; see the notes after the results.", "structure": {"cell": {"a": 5.135, "b": 4.56, "c": 5.708, "beta": 93.51}, "sites": [["Cu", "2a", 0, 0.2501, 0], ["Ni", "2a", 0.4962, 0.2475, 0.7074], ["F", "2a", 0.1741, 0.0066, 0.7103], ["F", "2a", 0.3293, 0.4801, 0.9635], ["F", "2a", 0.6678, 0.0113, 0.9765], ["F", "2a", 0.825, 0.478, 0.7628]], "relaxed_in": "r²SCAN+U (U = 2.4 eV on Ni)", "starting_structure": "a calculated one from the Alexandria database"}, "values": {"gap_slope_with_pressure_meV_per_GPa": -15.9, "gap_slope_with_log_volume_eV": 1.58, "least_direct_gap_slope_with_log_volume_eV": 1.34, "log_moment_slope_with_log_volume": 0.11, "hydrostatic_bulk_modulus_GPa": 99.2}, "ground_state": {"method": "r²SCAN+U", "program": "dft", "energy_above_hull_meV_per_atom": 24, "band_gap_eV": 1.29, "magnetic_order": "antiferromagnetic"}, "notes_on_the_results": {"notes": ["With 2% less and more volume (steps of 0.02 in ln V), and the shape and atoms relaxed, in the same magnetic order, the pressure changes by +2.10 and −1.87 GPa, which is a bulk modulus of 99.2 GPa. Each 1% of volume changes a by 0.17%, b by 0.50% and c by 0.34%, and the angles too.", "The r²SCAN+U gap changes by −30 meV when squeezed and by +33 meV when stretched, so dE/d ln V is 1.58 eV and dE/dP is −15.9 meV per GPa.", "The least direct gap changes by −25 meV when squeezed and by +28 meV when stretched, so its dE/d ln V is 1.34 eV and its dE/dP is −13.5 meV per GPa.", "The integral of the spin density's size, which is 0.48 μB per atom, changes by −0.23% when squeezed and by +0.23% when stretched, so d ln m/d ln V is 0.11.", "The remaining notes are on the crystal's structure and ground state.", "The crystal's relaxation began in space group Pnc2 with 12 atoms in the primitive cell, and didn't keep that symmetry.", "Another structure of this formula, one built by analogy with a form of LiCoF₄, in space group P2_1/c, lies 17 meV per atom below the crystal.", "The crystal has moments on Cu, which has no U, and in our tests on such compounds the gap in r²SCAN+U was typically a third of HSE06's."]}, "run_times": {"this_property": ["r²SCAN+U relaxation in a fixed cell, 7 runs (24 atoms, 150 k-points, spin-polarised): from 97 s (2 steps) to 3.6 min (5 steps) on 16 vCPUs, summing to 18 min.", "r²SCAN+U single point, 3 runs (12 atoms, spin-polarised): from 23 s (280 k-points) to 39 s (300 k-points) on 16 vCPUs, summing to 93 s.", "r²SCAN+U single point with band energies, 3 runs (12 atoms, spin-polarised): from 33 s to 38 s (both of those: 300 k-points, bands at 128 k-points) on 16 vCPUs (AMD EPYC), summing to 1.8 min.", "Together these used 5.6 vCPU-hours."]}}